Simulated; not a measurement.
{"formula": "Nb3Mn", "space_group": "Immm", "property": "magnetocrystalline anisotropy and orbital moments", "method": {"name": "r²SCAN with spin–orbit coupling, in the projected form, by second variation, summed by tetrahedra", "program": "dft", "known_error": "On 20 ferromagnetic metals in our tests, given their measured structures and orders, it had the measured easy direction for 16 and the anisotropy constant within a factor of two for 10, but another order can reverse its sign. r²SCAN has no unique form for spins that can tilt. On 60 random magnets with small cells, in the DFT code but with smearing, older PAW data and coarser k-meshes, the spin–orbit part in its multicollinear form, which we trust less, differed from the projected form's by a median of 21%, and had the other sign for 6. In the projected form, second variation came within 10% of self-consistent runs for 56 of the 58 of those that had both."}, "notes": ["In the calculated order, spins are parallel out to 3.30 Å, and opposed in all of the Mn–Mn pairs at 4.62 Å and in half at 5.26 Å. The real crystal's pattern can be another.", "The anisotropy is for 0 K, and includes the dipolar energy. We haven't tested the orbital moments against measurements.", "An element's sites are numbered as they come in the structure.", "The remaining notes are on the crystal's structure and ground state.", "r²SCAN can give a metal moments that are too large, or that the real one lacks, and can choose the wrong order."], "caution": "The crystal's structure or ground state is in some doubt; see the notes after the results.", "values": {"anisotropy_constant_MJ_per_m3": 0.3, "anisotropy_energy_meV_per_magnetic_atom": 0.13, "easy_axis": "[0 1 0.11]", "hard_axis": "[0 −0.42 1]", "direction_is_clear_of_the_k_point_error": true, "orbital_moments_μB": {"spins along [0 1 0.11]": {"Nb2": -0.012}, "spins along a": {"Nb2": -0.01}}}, "structure": {"cell": {"a": 3.296, "b": 4.618, "c": 8.868}, "sites": [["Nb", "2a", 0, 0, 0], ["Nb", "4j", 0.5, 0, 0.2498], ["Mn", "2c", 0.5, 0.5, 0]], "relaxed_in": "r²SCAN", "starting_structure": "a calculated one from the Alexandria database"}, "ground_state": {"method": "r²SCAN", "program": "dft", "energy_above_hull_meV_per_atom": 85, "magnetic_order": "antiferromagnetic"}, "notes_on_the_results": {"notes": ["Spin–orbit coupling is added to the collinear state by second variation. In r²SCAN the spin moments within atomic spheres are Nb2 ±0.28, Mn ±3.03 μB.", "The easiest direction is [0 1 0.11]. Spins along a cost 0.125 meV per magnetic atom more, and along [0 −0.42 1], the hardest, 0.145. The barrier between the first two is K = 0.297 MJ/m³, to within about 0.029 from the k-points and how they are summed. The order has less symmetry than the crystal, and this is for the domain whose spins are reversed by the shortest step along [1 1 −1] and kept by that along [111].", "In meV per magnetic atom, the energy along a less that along [0 1 0.11] is made of +0.163 from spin–orbit coupling in second variation with smearing, −0.004 from removing the smearing and −0.034 from the dipolar fields between the atoms (without a sample's shape). Half the change in each element's spin–orbit energy is Nb +0.151, Mn +0.006. That splits what two elements cause together equally between them, and would add up to the first part if second order were exact.", "Orbital moments are means over a site's atoms, projected on orthogonalised (Löwdin) atomic orbitals, in second variation, and positive where parallel to the atom's spin.", "The dipolar part is summed over the spin density of the run without spin–orbit coupling. It leaves out each atom's field on itself, taking an atom to be all the points that lie nearest to it. With touching spheres as the atoms, it would be −0.032 meV per magnetic atom, in place of −0.034.", "In its projected form, r²SCAN sees the spin density only along the direction that is being tested, so a tilt of the spins away from that direction has no exchange field.", "The finest k-mesh has 2,400 points. The directions' energies are summed on it by tetrahedra, which have no smearing but converge more slowly with the k-mesh. The density, the spin and orbital moments and the elements' shares have a Gaussian smearing of 0.1 eV. The PAW data and the cutoff, of 528 eV, are the defaults of the DFT code.", "The remaining notes are on the crystal's structure and ground state.", "In its magnetic order, a distortion strains the crystal by up to 0.9%, which is averaged out in the structure that is given."]}, "run_times": {"this_property": ["r²SCAN single point (8 atoms, 300 k-points, spin-polarised): 35 s on 4 vCPUs (Intel Xeon).", "NumPy and SciPy, dipolar sum over the spin density: 4 s on 4 vCPUs (Intel Xeon).", "r²SCAN single point with force-theorem magnetic anisotropy, continued from the converged state (8 atoms, 300 k-points, 2,400-point k-mesh for the non-self-consistent bands, spin-polarised): 6.1 min on 4 vCPUs (Intel Xeon).", "Together these used 27 vCPU-minutes."]}}